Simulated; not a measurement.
{"formula": "YV6Sn2Ge4", "space_group": "P6/mmm", "property": "optical response and colour of a metal", "method": {"name": "r²SCAN", "program": "dft", "known_error": "In our tests on 21 metals, its reflectance near 633 nm missed the measured one by 4 percentage points in the median, but by 19 to 28 in copper, TiN and AuAl₂, and in an earlier test by 38 in VN."}, "notes": ["The spectrum is that of independent particles, without local fields or spin–orbit coupling. The free electrons' damping isn't calculated, but taken as 0.1 eV. The transitions between bands are smeared by 0.1 eV, and their lifetimes, which would smooth peaks and dips, are left out.", "A reflectance is a flat surface's at normal incidence, and the colour is that of its mirror reflection in daylight. They and ε are means over polarisations. The film is free-standing and has that mean ε, and the sunlight is AM1.5G. The sphere is far smaller than the wavelength, and a value for a range is a mean over photon energy.", "The lowest plasmon is taken as the first energy at which ε₁ rises through zero with an ε₂ under 2, or under 5 if that zero is sharp. The strongest peak of energy loss can lie far higher. Over 8 eV ε₁ often grazes zero, so the plasmon can be many eV wide, and another zero could have counted. Its energy hasn't been tested against measurement.", "The remaining notes are on the crystal's structure and ground state.", "r²SCAN puts grey tin, the reference for Sn, about 0.1 eV per atom too far below white tin, the metal (against the real difference in Mehl et al., arXiv:2010.07168). So a metal's formation energy can be about 0.1 eV too high for each Sn atom, as our fit to measured intermetallics also finds, with a wide scatter. That changes its energy above the hull only where elemental Sn is a competing phase."], "structure": {"cell": {"a": 5.248, "c": 8.977}, "sites": [["Y", "1a", 0, 0, 0], ["V", "6i", 0.5, 0, 0.239], ["Sn", "2d", "1/3", "2/3", 0.5], ["Ge", "2c", "1/3", "2/3", 0], ["Ge", "2e", 0, 0, 0.311]], "relaxed_in": "r²SCAN", "starting_structure": "a calculated one from the Open Quantum Materials Database"}, "values": {"unscreened_plasma_energy_of_free_electrons_eV": 2.28, "polarisation_of_plasmon_and_onset": "none, as they are those of the mean ε", "lowest_plasmon_eV": 17.89, "interband_onset_eV": null, "reflectance_percent": {"450 nm": 43, "550 nm": 49, "633 nm": 53, "650 nm": 54}, "permittivity_at_633_nm": {"ε1": 0.62, "ε2": 20}, "interband_ε2": {"0.5 eV": 78, "0.75 eV": 43, "1 eV": 33, "1.25 eV": 31, "1.5 eV": 25, "2 eV": 19, "3 eV": 14, "5 eV": 15}, "colour_CIELAB": {"L*": 75, "a*": 1, "b*": 6, "C*": 6}, "sunlight_absorbed_by_an_opaque_piece_percent": 46, "daylight_through_a_10_nm_film_percent": 26, "width_of_hyperbolic_range_eV": 0.0, "absorption_of_a_small_sphere_in_water_um2_per_um3": {"400 to 700 nm": 14, "700 to 1350 nm": 4.9}, "mean_interband_ε2_from_800_to_2500_nm": 38}, "ground_state": {"method": "r²SCAN", "program": "dft", "energy_above_hull_meV_per_atom": 71, "magnetic_order": "none"}, "notes_on_the_results": {"notes": ["The mean ε₁ first rises through zero at 0.22 eV, but with an ε₂ of 146 that is too damped to count as a plasmon. The lowest zero that is sharp, or has little loss, is the plasmon at 17.89 eV.", "Up to 8 eV, the mean ε₂ of the transitions between bands has a local peak of 17 at 4.8 eV. It is already over 1 at 0.3 eV, the lowest energy that is looked at, so no onset is given. A clear window, in which it stays under 1 just above the plasmon, is looked for only where the plasmon lies under 5 eV.", "At 633 nm, depending on the polarisation, it reflects 51% across c and 57% along c, a contrast of 6 points.", "The absorption of a small sphere of it in water has no strong, clear peak between 0.5 and 5 eV, but rises to 35 μm² per μm³ by 5 eV. The sphere's plasmon needs ε₁ near −3.5 and a small ε₂.", "From 2.04 eV to 2.86 eV, ε₁ is negative for one polarisation and positive for another, and that is the widest of several such stretches. But to count as hyperbolic it has to be larger in size than ε₂ in both, and no such range is 0.05 eV wide. Within that stretch it comes nearest at 2.32 eV, where ε is 3.9 + 14i across c and −3.3 + 18i along c."]}, "run_times": {"this_property": ["r²SCAN single point with independent-particle optics (13 atoms, 405 k-points, 186 bands, k·p interpolation between the k-points): 3.4 min on 4 vCPUs (Intel Xeon)."]}}